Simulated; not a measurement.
{"formula": "InVTe3", "space_group": "P2_1/m", "property": "magnetocrystalline anisotropy and orbital moments", "method": {"name": "r²SCAN with spin–orbit coupling, in the projected form, by second variation", "program": "dft", "known_error": "Our tests hardly cover such a crystal, and so don't give its error. r²SCAN has no unique form for spins that can tilt. On 60 random magnets with small cells, in the DFT code but with older PAW data and coarser k-meshes, the spin–orbit part in its multicollinear form, which we trust less, differed from the projected form's by a median of 21%, and had the other sign for 6. In the projected form, second variation came within 10% of self-consistent runs for 56 of the 58 of those that had both."}, "notes": ["The anisotropy is for 0 K, and includes the dipolar energy. We haven't tested the orbital moments against measurements.", "An element's sites are numbered as they come in the structure.", "The remaining notes are on the crystal's structure and ground state.", "Without a U, the gap in r²SCAN+rVV10 of a compound with moments on an open d shell can be several times too narrow.", "r²SCAN+rVV10 can choose the wrong magnetic order, or give one to a crystal that really has none."], "caution": "Some of these results are doubtful; see the notes after them.", "values": {"anisotropy_constant_MJ_per_m3": 0.17, "anisotropy_energy_meV_per_magnetic_atom": 0.15, "easy_axis": "[0.18 0 1]", "hard_axis": "[1 0 −0.05]", "direction_is_clear_of_the_known_error": null, "orbital_moments_μB": {"spins along [0.18 0 1]": {"V": -0.016, "Te2": 0.004, "Te3": 0.019}, "spins along b": {"V": -0.04, "Te2": 0.003, "Te3": 0.027}}}, "structure": {"cell": {"a": 7.367, "b": 4.179, "c": 9.494, "beta": 94.15}, "sites": [["In", "2e", 0.1745, 0.25, 0.4026], ["V", "2e", 0.4158, 0.25, 0.871], ["Te", "2e", 0.0699, 0.25, 0.6886], ["Te", "2e", 0.5239, 0.25, 0.3199], ["Te", "2e", 0.7474, 0.25, 0.9879]], "relaxed_in": "r²SCAN+rVV10", "starting_structure": "a calculated one from the Alexandria database"}, "ground_state": {"method": "r²SCAN+rVV10", "program": "dft", "energy_above_hull_meV_per_atom": 55, "magnetic_order": "antiferromagnetic"}, "notes_on_the_results": {"notes": ["In the calculated order, spins are parallel out to 6.81 Å, and opposed in all of the V–V pairs at 7.08 Å and in all at 7.37 Å. The real crystal's pattern can be another.", "These values may be far off, even in sign, since it is an insulator whose V has 1 of one spin's d orbitals, and none of the other's, over 80% full.", "Spin–orbit coupling is added to the collinear state by second variation. In r²SCAN the spin moments within atomic spheres are V ±2.06, Te1 ±0.03, Te2 ±0.07, Te3 ±0.15 μB. Without spin–orbit coupling, and on a rough k-mesh, the gap is about 0.5 eV.", "The easiest direction comes out as [0.18 0 1]. Spins along b cost 0.153 meV per magnetic atom more, and along [1 0 −0.05], the hardest, 2.622. The barrier between the first two is K = 0.169 MJ/m³, to within about 0.053 from the k-points and their smearing. In our tests on insulators semilocal functionals have missed by as much as this K, so which direction is easiest is in some doubt.", "In meV per magnetic atom, the energy along b less that along [0.18 0 1] is made of +0.162 from spin–orbit coupling in second variation and −0.009 from the dipolar fields between the atoms (without a sample's shape). Half the change in each element's spin–orbit energy is In −0.008, V −0.037, Te +0.235. That splits what two elements cause together equally between them, and would add up to the first part if second order were exact.", "Orbital moments are means over a site's atoms, projected on orthogonalised (Löwdin) atomic orbitals, in second variation, and positive where parallel to the atom's spin.", "The dipolar part is summed over the spin density of the run without spin–orbit coupling. It leaves out each atom's field on itself, taking an atom to be all the points that lie nearest to it. With touching spheres as the atoms, it would be −0.008 meV per magnetic atom, in place of −0.009.", "In its projected form, r²SCAN sees the spin density only along the direction that is being tested, so a tilt of the spins away from that direction has no exchange field.", "The finest k-mesh has 288 points, with a smearing of 0.05 eV. The directions are compared by their free energies at that smearing. The PAW data and the cutoff, of 429 eV, are the defaults of the DFT code."]}, "run_times": {"this_property": ["r²SCAN single point (20 atoms, 36 k-points, spin-polarised): 34 s on 8 vCPUs (Intel Xeon).", "NumPy and SciPy, dipolar sum over the spin density: 13 s on 8 vCPUs (Intel Xeon).", "r²SCAN single point with force-theorem magnetic anisotropy, continued from the converged state (20 atoms, 36 k-points, 288-point k-mesh for the non-self-consistent bands, spin-polarised): 7.5 min on 8 vCPUs (Intel Xeon).", "Together these used 66 vCPU-minutes."]}}